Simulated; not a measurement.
{"formula": "YbCl2", "space_group": "Pbca", "property": "relaxed structure and ground state", "method": {"name": "RPBE", "program": "dft", "in_general": "The crystal is relaxed with density functional theory in a plane-wave PAW code, using RPBE, a GGA functional, with spin. DFT starts from a learned potential's guess (PET-MAD or PET-OMat) where that lies near the starting structure, and from the starting structure too where the guess goes far. A few collinear magnetic orders are tried wherever a moment survives, and the relaxation keeps the starting symmetry unless such an order lowers it. All this is at 0 K, for perfectly ordered crystals, without zero-point energy, spin–orbit coupling, a Hubbard U or long-range dispersion forces."}, "notes": ["Yb's 4f electrons are in the valence. Functionals often place such levels poorly, and we haven't tested RPBE on them."], "structure": {"cell": {"a": 6.912, "b": 13.623, "c": 7.104}, "sites": [["Yb", "8c", 0.232, 0.1139, 0.044], ["Cl", "8c", 0.0002, 0.0251, 0.7394], ["Cl", "8c", 0.1319, 0.711, 0.3747]], "relaxed_in": "RPBE", "starting_structure": "a calculated one from the Materials Project", "before_relaxation": {"space_group": "Pbca", "cell": {"a": 6.635, "b": 13.047, "c": 6.851}, "sites": [["Yb", "8c", 0.2323, 0.1123, 0.0446], ["Cl", "8c", 0.0001, 0.0276, 0.7378], ["Cl", "8c", 0.1372, 0.7086, 0.379]]}}, "values": {"volume_Å3_per_atom": 27.87, "density_g_per_cm3": 4.84, "formation_energy_eV_per_atom": -2.179, "band_gap_eV": 0.88, "least_direct_gap_eV": 0.88, "magnetic_order": "none"}, "notes_on_the_results": {"notes": ["Relaxed YbCl₂: space group Pbca, 24 atoms in the primitive cell, 27.87 Å³ per atom, 4.84 g/cm³", "Neighbours: Yb has 7 Cl at 2.83 to 2.99 Å. Cl1 has 4 Yb (1 at 2.92, 1 at 2.95 and 2 at 2.99 Å). Cl2 has 3 Yb (1 at 2.83, 1 at 2.86 and 1 at 2.90 Å).", "DFT ends in this structure both from the starting structure and from a learned potential's guess.", "Formation energy: −2.179 eV per atom, from fcc Yb (space group Fm-3m) and Cl₂ molecules.", "Magnetism: no moments survive from a start with parallel spins.", "Band gap (RPBE): 0.88 eV, direct, at Γ. The valence bands are as high at the zone-boundary point k = (0.5, 0, 0), to within 0.01 eV. Here k is in the reciprocal axes of the conventional cell."]}, "run_times": {"this_calculation": ["RPBE single point, 4 runs (24 atoms): from 26 s (64 k-points) to 41 s (18 k-points, spin-polarised) on 4 vCPUs (AMD EPYC), summing to 2.2 min.", "RPBE relaxation (24 atoms, 36 k-points, 6 steps): 30 s on 16 vCPUs (AMD EPYC).", "RPBE relaxation, 2 runs (24 atoms, 18 k-points): 28 s (2 steps) and 67 s (4 steps) on 4 vCPUs (AMD EPYC).", "RPBE single point with band energies, 2 runs (24 atoms, 48 k-points): 13 s (bands at 18 k-points) and 57 s (bands at 72 k-points) on 16 vCPUs.", "Together these used 42 vCPU-minutes."]}}